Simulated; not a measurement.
{"formula": "BaAgSb", "space_group": "P6_3/mmc", "property": "Seebeck coefficient against doping and temperature", "of": {"carriers": "electrons"}, "method": {"name": "Boltzmann equation at a constant relaxation time, on r²SCAN's bands with spin–orbit coupling and without rVV10", "program": "The DFT code and BoltzTraP2 26.3.1", "known_error": "In our tests on six undoped semimetals at 300 K, it had the wrong sign in four, and missed the measured coefficients by 9 to 177 μV/K. In later tests with the DFT code on ScAs and WSi₂, whose bands overlap by over 1 eV, it had the right signs, and missed their small coefficients by up to 7 μV/K. In our tests on 18 doped crystals with gaps under 1 eV in r²SCAN, it missed 76 measured coefficients by 24 μV/K in the median, and nine in ten by under 100. Our checks add no k-points between the lines that a note describes, so a value can occasionally be off by several times what they show, above all where many bands cross near an edge, as in a supercell."}, "notes": ["The undoped values hang on the gap, and the coefficient above all on the assumption that electrons and holes have the same relaxation time.", "Each mass is that of one parabolic band with as many electrons and the same conductivity or Seebeck coefficient. Those are of the electrons alone, and count the undoped crystal's own among them.", "The values without an axis are for grains of all orientations side by side.", "While one sign of carrier conducts, the coefficient depends on how the relaxation time changes with energy, and not on its length. The second set of values has scattering in proportion to the density of states, which in doped crystals missed measurements by more, nearly always falling short, and sometimes had the wrong sign.", "Doping only moves the Fermi level in the static crystal's bands, which is crude at 10²¹ per cm³. Phonon drag and polarons are left out, and whether the crystal can be so doped or so heated isn't calculated.", "The remaining notes are on the crystal's structure and ground state.", "With spin–orbit coupling a gap in r²SCAN+rVV10 is usually too narrow, so it needn't be nearer the real one than the gap without."], "caution": "Some of these results are doubtful; see the notes after them.", "values": {"net_doping_per_cm3": [1e+18, 1e+19, 1e+20, 1e+21], "seebeck_coefficient_microvolt_per_K": {"300 K": [-236, -290, -121, -45], "600 K": [-7, -188, -201, -88], "900 K": [9, -50, -232, -128]}, "seebeck_coefficient_with_scattering_by_density_of_states_microvolt_per_K": {"300 K": [238, -173, -78, 29], "600 K": [132, 142, -80, 11], "900 K": [96, 104, 55, -12]}, "seebeck_coefficient_by_axis_microvolt_per_K": {"a": {"300 K": [-229, -290, -121, -48], "600 K": [-6, -187, -203, -91], "900 K": [7, -52, -235, -129]}, "c": {"300 K": [-298, -286, -115, -6], "600 K": [-20, -198, -182, -44], "900 K": [25, -33, -208, -114]}}, "conductivity_over_relaxation_time_1e18_per_ohm_m_s": {"300 K": [0.15, 0.92, 8.7, 51], "600 K": [1.2, 1.3, 7.4, 47], "900 K": [3.0, 3.0, 6.4, 42]}, "conductivity_over_relaxation_time_by_axis_1e18_per_ohm_m_s": {"a": {"300 K": [0.2, 1.2, 12, 71], "600 K": [1.6, 1.8, 10, 66], "900 K": [4.2, 4.1, 8.8, 59]}, "c": {"300 K": [0.042, 0.28, 2.6, 11], "600 K": [0.29, 0.35, 2.1, 9.3], "900 K": [0.79, 0.77, 1.6, 8.4]}}, "undoped_seebeck_coefficient_microvolt_per_K": {"300 K": 72, "600 K": 16, "900 K": 15}, "undoped_seebeck_coefficient_with_scattering_by_density_of_states_microvolt_per_K": {"300 K": 230, "600 K": 128, "900 K": 95}, "undoped_seebeck_coefficient_by_axis_microvolt_per_K": {"a": {"300 K": 78, "600 K": 17, "900 K": 14}, "c": {"300 K": 1, "600 K": 5, "900 K": 31}}, "undoped_conductivity_over_relaxation_time_1e18_per_ohm_m_s": {"300 K": 0.15, "600 K": 1.2, "900 K": 3.1}, "undoped_conductivity_over_relaxation_time_by_axis_1e18_per_ohm_m_s": {"a": {"300 K": 0.2, "600 K": 1.6, "900 K": 4.2}, "c": {"300 K": 0.034, "600 K": 0.3, "900 K": 0.8}}, "undoped_carriers_of_each_sign_per_cm3": {"300 K": 4.2e+17, "600 K": 4.5e+18, "900 K": 1.5e+19}, "fermi_level_above_the_conduction_band_bottom_eV": {"300 K": [-0.08, -0.02, 0.07, 0.26], "600 K": [-0.14, -0.1, 0.03, 0.24], "900 K": [-0.19, -0.16, -0.03, 0.2]}, "conductivity_mass_in_electron_masses": {"300 K": [0.31, 0.31, 0.32, 0.55], "600 K": [0.36, 0.36, 0.38, 0.6], "900 K": [0.46, 0.46, 0.48, 0.67]}, "seebeck_mass_in_electron_masses": {"300 K": [0.97, 0.97, 0.98, 1.5], "600 K": [1.0, 1.0, 1.1, 1.5], "900 K": [1.2, 1.2, 1.3, 1.6]}, "highest_power_factor_over_relaxation_time_1e10_W_per_m_K2_s": {"300 K": 13, "600 K": 36, "900 K": 69}, "doping_at_that_power_factor_per_cm3": {"300 K": 8e+19, "600 K": 1e+21, "900 K": 1e+21}, "seebeck_coefficient_at_that_power_factor_microvolt_per_K": {"300 K": -138, "600 K": -88, "900 K": -128}, "with_a_coefficient_of_at_least_100_microvolt_per_K": {"highest_power_factor_over_relaxation_time_1e10_W_per_m_K2_s": {"600 K": 36}, "doping_at_that_power_factor_per_cm3": {"600 K": 7e+20}, "seebeck_coefficient_at_that_power_factor_microvolt_per_K": {"600 K": -101}}, "gap_of_these_bands_eV": 0.13}, "structure": {"cell": {"a": 4.843, "c": 9.202}, "sites": [["Ba", "2a", 0, 0, 0], ["Ag", "2c", "1/3", "2/3", 0.25], ["Sb", "2d", "1/3", "2/3", 0.75]], "relaxed_in": "r²SCAN+rVV10", "starting_structure": "a calculated one from the Materials Project"}, "ground_state": {"method": "r²SCAN+rVV10", "program": "dft", "energy_above_hull_meV_per_atom": 0, "magnetic_order": "none"}, "notes_on_the_results": {"notes": ["The undoped crystal's own electrons and holes change the coefficient by 10 μV/K or more up to 10¹⁸ per cm³ at 300 K, up to 10¹⁹ at 600 K and up to 10²⁰ at 900 K, and the second set's often at heavier doping and lower temperature too. Those values, of which some even have their sign reversed, hang on the gap, and on giving electrons and holes the same relaxation time. r²SCAN usually makes a gap too narrow. HSE06 gives these bands a gap of 0.33 eV.", "The bands have a gap of 0.13 eV, against a gap of 0.28 eV without spin–orbit coupling. A narrow gap or an overlap can change much with the method, and these results with it.", "Within 0.3 eV of their bottom, the conduction bands have minima at M (3 valleys) and at M (3 valleys, 0.23 eV higher). Valleys with a barrier of under 15 meV between them count as one. Where two bands cross, the interpolation can make the crossing look like a valley.", "The sums count the calculated bands' states within 1.2 eV of the band edges, with BoltzTraP2's limit on the Fermi function's argument (fd._FD_XMAX) set to 60. For the second set, our script finds the mean squared velocity at each energy in bins of 0.005 meV, on up to eight randomly shifted k-meshes.", "BoltzTraP2 interpolated the bands from 304 k-points that symmetry leaves distinct, and misses further points near the edges by about 1 meV. The crystal's lattice planes lie up to 9.2 Å apart, so each k-point near a band edge was put on a line of 16 across the zone, at right angles to those planes. As a check, the sums were repeated with lines of half as many, and with a Fourier series that is smoother from one line to the next, and on a coarser mesh of the interpolated bands, each time with other random shifts. That changes the given tables of Seebeck coefficients and conductivities by 3% or less, with a coefficient's size taken as at least 86 μV/K and at most 500.", "The highest power factor is sought among the dopings of 10¹⁷ to 10²¹ per cm³ that give the coefficient the carriers' own sign, and leave the Fermi level within 0.5 eV of the gap. At 600 and 900 K it is still rising at one of those limits. At 600 K its coefficient is under 100 μV/K in size, so the carriers' own conduction of heat would leave a poor thermoelectric.", "The remaining notes are on the crystal's structure and ground state.", "In r²SCAN+rVV10, a gap as narrow as this crystal's is often half the real one, or less."]}, "run_times": {"this_property": ["r²SCAN single point, 2 runs (6 atoms): 6 s (75 k-points) and 8 s (256 k-points) on 4 vCPUs (AMD EPYC).", "r²SCAN single point with band energies, 3 runs (6 atoms, 196 k-points): from 7 s (bands at 18 k-points) to 11 s (bands at 84 k-points) on 4 vCPUs (AMD EPYC), summing to 25 s.", "r²SCAN+SOC single point with band energies, 3 runs (6 atoms, 144 k-points): from 11 s (bands at 30 k-points) to 18 s (bands at 87 k-points) on 16 vCPUs (AMD EPYC), summing to 43 s.", "r²SCAN+SOC single point with band energies (6 atoms, 144 k-points, bands at 9 k-points): 18 s on 4 vCPUs (AMD EPYC).", "r²SCAN+SOC single point with band energies (6 atoms, 144 k-points, bands at 165 k-points): 2.7 min on 4 vCPUs (Intel Xeon).", "BoltzTraP2, band interpolation and Boltzmann transport, 4 runs (6 atoms, 7 bands): from 19 s to 40 s (both of those: 304 irreducible k-points) on 4 vCPUs, summing to 2.0 min.", "BoltzTraP2, band interpolation and search for valleys (6 atoms, 7 bands, 145 irreducible k-points): 6 s on 4 vCPUs (Intel Xeon).", "Together these used 34 vCPU-minutes."]}}